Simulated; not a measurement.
{"film": "Mo", "face": "Mo(111)", "precursor": "MoO2(acac)2", "co_reactants": ["N2H4"], "abbreviations": {"Hacac": "acetylacetone (enol), C5H8O2", "acac": "acetylacetonate, C5H7O2"}, "about": "A calculated cycle of thermal atomic layer deposition (ALD), in growth on one face of the film itself, so it says nothing of nucleation on another material. Its values are calculated, and use a measurement only where they say so. The precursor and the process may never have been tried, and volatility wasn't calculated. * marks an adsorbed species, (g) a gas and (s) a solid. Formulas show which atoms are joined, and no multiple bonds.", "caveat": "In rev-vdW-DF2's tests of this slab with Cl, CO and an adatom, a finer k-mesh than the energies' moved an energy of adsorption by up to 0.03 eV (1.5%), a wider cell (where the site was the same) by 0.010 eV (0.6%), and more held layers by 0.06 eV (3.7%), where the percentages are of those energies' mean size.", "series": ["Thermal ALD on Mo(111) with N2H4, in which the metal's precursor changes", "Thermal ALD on Mo(111) from MoO2(acac)2, in which the co-reactant changes", "Thermal ALD from MoO2(acac)2 and N2H4, in which the film or its face changes"], "conditions": "MoO2(acac)2 at 10 Pa for 2 s, then N2H4 at 100 Pa for 10 s, each followed by 5 s in vacuum.", "method": {"slab": "The slab was cut from the crystal at rev-vdW-DF2's lattice (a = 3.149 Å), and is 9.7 Å thick, with its lowest 50% of atoms held. In rev-vdW-DF2 its surface energy is 8% above that of the lowest face that was tried, (110).", "dft": "Plane-wave PAW DFT in our DFT code. Each adsorbed fragment and each step was calculated alone on a slab about 11 to 14 Å wide. Learned potentials proposed poses and paths, and rev-vdW-DF2 gave the structures and the adsorbates' harmonic vibrations. r²SCAN+rVV10, optB88-vdW and RPBE are single points on those. optB88-vdW is close kin to rev-vdW-DF2, so their agreement shows little. RPBE has no dispersion, and can leave a molecule unbound on those structures, which acts as a false barrier to its landing, so its kinetics means little for bulky precursors.", "network": "The steps were listed by rule: the loss of each ligand, the scissions of small fragments, chosen transfers of H and of ligands, and the ways to volatile products. A step outside that list may be faster. A metal complex or silane that any of our cycles doses is taken only in the pose in which it lands, even where a step makes it on the face. Some have a form that is lower by 0.2 to about 2 eV, so such a step can be far too slow. A larger ligand breaks down only by the one or two routes that a rough search with the learned potential PET-MAD found easiest, and takes H in one order. That choice matters: for one Ru precursor, adding other cycles' carbon fragments cut the growth 7 to 600 times, and the precursor's own deposition thousands of times.", "rates": "Harmonic transition-state theory, on the adsorbates' own modes less a saddle's lowest, with those under 50 cm⁻¹ raised to that, and ideal gases with their full entropy. There's no tunnelling, and equivalent paths count once. Diffusion and a molecule's landing in its adsorbed state are assumed to have no barrier. An atom joins or leaves a solid, with no barrier, as a bare adatom. On a flat face a lone one usually lies well above the solid, so the last ligand may leave more easily at a real step or island. A metal atom can also do so with one of the face's O, as at a kink, and in a further run with one halogen. Either can give etching, which may or may not be real. Where DFT's layers of a compound film's own elements, or of Al or Zn, gather into islands, atoms also pass straight between those and the solids, which can speed etching as well as growth, though a step's values are a lone adatom's. Other atoms first have to leave theirs.", "simulation": "Our own mean-field rate equations, with 15 sites a nm² and nothing fitted to measurements, ran from the clean face for up to 100 cycles. Residues can go on building up for thousands, so even a growth that isn't marked as still changing may later fall, or stop. By-products never return, one with a metal, Si or B but no C or H leaves no faster than its vapour pressure in that functional allows (where it isn't also a reactant, and the calculated solids and 100 Pa of O2 can make it up; RPBE's is often many powers of ten above the others', and can give false etching), and the face keeps its structure. In a cycle, residues stay on top and block the face, and a solid that their chemical potentials favour is only noted. The precursor was also run by itself, on the steps that all its cycles on this face share, and once more with its metal's carbides, nitrides, oxides and phosphides free to grow and one atomic layer of the film within reach. Any carbon of its own can also become graphite, with no barrier, in a third such run, and in no other. In those three its own O, and its N except on a nitride, are crowded as its other fragments are. No other solid has a surface of its own, so the model can miss the growth of an oxide that ends a real window. The cycles ended sooner only where they repeated exactly, or were very slow to integrate. Any others are marked as still changing if their deposit varied by over 5% plus 0.005 atoms a nm² in the last 30, unless they swing. A swing's mean can depend on the time steps. Bare foreign adatoms that are under 1e-20 a site name no solid, unless the face also holds islands of them, or bare carbon chains.", "crowding": "A fragment's binding weakens as in DFT's layers of it, or of one with the same two or more atoms other than H, and steeply beyond the densest, which a small cell can make too sharp for a large ligand. Any other, and NH3, is raised by the layer's spreading pressure times its van der Waals footprint, and if it's volatile by at most its binding. Any attraction in DFT's layers is left out, unless single atoms gather into islands. A gas with a calculated vapour pressure counts as volatile above 1e-4 Pa, a sharp switch that can itself start or stop the growth. Only this cycle's own layers lend their curves, so another cycle on this face may crowd the same fragment differently. A molecule that may lie on top of the layer takes almost no room, so one that evaporates slowly can pile up past a layer. A metal complex's saddle is raised as its reactants are, and any other by the mean of its two sides. There are no hydrogen bonds between unlike species, so NH3 and H2O are hindered too much. In 5678 of our rev-vdW-DF2 calculations of a fragment or a saddle in a layer of another, made after this rule was chosen, the mean rise was 0.52 eV, and 0.80 eV by this rule, whose mean error was 0.50 eV (77% of the rises' mean size). 40% of those layers were of O, CO, Cl or F, and 75% on pure metals. A full layer can jam, since a step's products need their whole size in it, which can give a false lack of growth. Growth can be very sensitive to those sizes: making one residue 7% smaller cut one cycle's a hundredfold, and giving fragments that differ only in H their own sizes, in place of one, moved some onsets by over 200 K, in several functionals alike. The model also assumes that H crowds only H, that bare metal atoms crowd only each other, that a co-reactant's own O, N, halogen, Si, B, Al or Zn species crowd only each other (but for O beside a halide or oxide precursor), and that all the rest crowd each other. In DFT's layers those groups do crowd each other. The assumption stands in for a real layer's defects and for reactions on top of it, so the groups' amounts can add up to more than a real face holds. One further run has a single group. Where a layer was calculated in two cells, and its lone fragment binds more strongly in the wider one than in the narrower, that gain is left out, as is any smaller repulsion. MoO and MoOH take MoO2's curve, scaled by their footprints."}, "checks_against_measurements": ["This model missed our pass mark against published processes (70% of each outcome right, and temperatures within 50 K, better than guessing their median and 75% in order). So did an earlier version, whose cases guided its changes. It ran at its own doses, on flat faces, and is fitted to no case, but wasn't built blind to any. Growth counted, self-limited or not, at any temperature that the paper tried, unless one foreign solid stayed favoured. The figures are rev-vdW-DF2's. Its new cases are too few for a pass. Of 6 processes that grew the metal, it grew it in 3, but all of those are just old cases with one more dose. In 6 that grew an oxide or a nitride, it grew no metal, but nothing else either. For 7 precursors, its temperatures of decomposition were a mean 219 K from the published ones (42% of the absolute temperature; +162 K with its sign), or 120 K (23%; +40 K) if their carbon can become graphite, against 85 K for guessing their median. Many of the published ones are only upper bounds, and one is disputed. On the old cases, which are no test of the changes, it grew the metal in 19 of the 24 that did (RPBE in 4, and rev-vdW-DF2 in 2 if every adsorbate crowds every other), and wrongly in 3 of the 11 that didn't. It was off by 78 K (16%; +58 K) in 18 lowest reported temperatures of growth, against 47 K for guessing, and by 267 K (50%; +255 K) in 8 of decomposition, or 126 K (24%; +37 K) with graphite, against 86 K. Temperatures outside 50 to 650 °C count as those ends, and without graphite 9 of the 15 precursors didn't decompose below 650 °C. Most of the processes that grew the metal burn the ligands of Ru, Rh or Ir, and none confirms the model's growth from a chloride, or of a silicide or an aluminide.", "The model also missed our pass mark on published processes for Co, Cu, Ni, Pt, W and four nitrides, with no silicide or aluminide among them. They were listed beforehand, but the model was then changed after runs on closely related cycles, and a few weren't calculated. In rev-vdW-DF2 it grew the metal in 13 of 15 that did (7 if every adsorbate crowds every other, and 4 in RPBE), though two of those were only a Cu precursor's own decomposition. The count stayed at 13 until more of nitrogen's steps were added, which made it 14, but that came after these results had been seen, so the gain is no test. It grew the metal in just 2 of 12 more that had been set aside as poorer tests. It grew a conducting nitride in 2 of 10 that did, and only from 450 °C. Of 28 that gave an oxide, another nitride or nothing, it wrongly grew the conductor in 11 (4 with that crowding), and nothing in 14. With O₂ or O₃ as the only co-reactant, all 12 processes of Co, Cu, Ni and W really gave oxides, but it gave the metal in 7. It was off by a mean 122 K (23% of the absolute temperature; +89 K with its sign) in 11 lowest reported temperatures of growth, most of all on the nitrides, against 79 K for guessing their median. In 11 temperatures of decomposition, many only bounds and none on Cu or Ni, it was off by 264 K (51%; +264 K), or 135 K (26%; +84 K) with graphite, against 66 K. Those figures count as 650 °C the 2 that didn't grow below that, and the 7 that didn't decompose (1 with graphite).", "Against the tabulated enthalpies of 26 whole reactions of 12 precursors (halides, carbonyls and RuO₄), for each molecule of precursor, the mean absolute error was 1.57 eV (47% of the mean size) in rev-vdW-DF2, 1.59 (47%) in r²SCAN+rVV10, 1.94 (57%) in optB88-vdW and 1.76 (52%) in RPBE. Every one was too far uphill in every method, so the methods' spread doesn't show this error. VASP repeated three of them in all but RPBE, and was a further 0.05 to 0.36 eV uphill (2% to 13% of the error). In rev-vdW-DF2, 93 differences between them of over 0.3 eV (5.1 on average) were 15% off, and 95% had the right sign. So rev-vdW-DF2 missed our pass mark (0.5 eV and 15%). For 3 that burn two precursors' ligands, the mean absolute error was 5.53 eV (8.9% of the mean size) in rev-vdW-DF2, 4.46 (7.1%) in r²SCAN+rVV10, 5.67 (9.1%) in optB88-vdW and 4.88 (7.8%) in RPBE. So rev-vdW-DF2 missed our pass mark (the same).", "Against 15 barriers of small molecules on Ru, Rh, Ir and NiAl, derived from measurements (three are those of functionals that match molecular beams, one of them RPBE), the mean absolute error was 0.41 eV (46% of the mean size) in rev-vdW-DF2, 0.50 (55%) in r²SCAN+rVV10, 0.35 (39%) in optB88-vdW and 0.16 (18%) in RPBE. On average rev-vdW-DF2 put the 7 from the gas 0.56 eV (77%) too low, the 5 splittings on the surface 0.29 eV (31%) too low and the 3 recombinations 0.28 eV (22%) too high. In rev-vdW-DF2, 29 differences between them of over 0.2 eV (0.87 on average) were 58% off, and 86% had the right sign. So rev-vdW-DF2 missed our pass mark (0.2 eV and 25%, with differences under 50% off and 85% right in sign). RPBE met it. Trends between faces are barely tested. No measured case had a halogen, a precursor or a large ligand, or was on Mo or a silicide.", "Against 9 binding energies of H, O and small molecules on Ru, Rh and Ir, derived from measurements, the mean absolute error was 0.33 eV (29% of the mean size) in rev-vdW-DF2, 0.49 (43%) in r²SCAN+rVV10, 0.33 (29%) in optB88-vdW and 0.29 (25%) in RPBE. In rev-vdW-DF2, all of them were too strong. RPBE's error is mostly that of NH₃ and two alkanes, which it binds too weakly or not at all. In rev-vdW-DF2, 7 differences between them of over 0.2 eV (0.61 on average) were 25% off, and 100% had the right sign. So rev-vdW-DF2 missed our pass mark (0.2 eV and 25%, with differences under 50% off and 85% right in sign). Trends between faces are barely tested. No measured case had a halogen, a precursor or a large ligand, or was on Mo or a compound."], "this_network": {"fragments": 97, "steps": {"with a saddle": 178, "with no saddle on their lowest proposed path": 3, "with an estimated top": 5, "dropped, since a fragment of theirs falls apart by itself": 1, "left out for want of a value": 1}, "layers": 19, "left_out": ["Mo(acac)2* + O* → Mo(CH3C(O)CHC(CH2)O)(acac)* + OH*"]}, "how_steps_are_given": "Each functional's list is the reaction energy and the barrier (electronic, in eV), and log10 of the rate constant per second at 200, 300 and 400 °C. All are for the bare face, and count from reactants that lie apart, so crowding changes them. A rate is the constant times each reactant's coverage, and a landing's is for one site at its dose's pressure. The bonds and the prefactor are rev-vdW-DF2's, and the prefactor goes with the electronic barrier at 300 °C. The lists of fastest steps rank only scissions, chosen transfers and desorption, and not additions or most other reverse steps, which may be faster.", "cycle": {"simulation": "rev-vdW-DF2's at 400 °C", "outcome": "no growth of Mo, with solid MoC favoured", "route": "A closed route for one unit of film, which doesn't run at any useful rate. It's pieced together from the commonest steps in any of that simulation's cycles, with a preference for taking up a co-reactant and for ordinary by-products.", "net": {"reaction": "MoO2(acac)2(g) + 11 N2H4(g) → Mo(s) + 4 HCN(g) + 6 CO(g) + 18 NH3(g)", "electronic energy, and free energy at 200, 300 and 400 °C with each gas at 1 bar, in eV": {"rev-vdW-DF2": [-1.78, -14.88, -17.32, -19.75], "r²SCAN+rVV10": [-1.55, -14.65, -17.09, -19.52], "optB88-vdW": [-2.17, -15.27, -17.71, -20.14], "RPBE": [-5.29, -18.39, -20.83, -23.26]}, "agreement": "The functionals agree on the sign at 300 °C, where they differ by up to 3.74 eV, or 21% of its mean size.", "by_other_methods": {"about": "Enthalpy at 298 K, partly from measurement. The gases and the solid's free atoms are in each method, in Gaussians, with rev-vdW-DF2's vibrations. The atoms condense by their elements' measured enthalpies of sublimation (CRC Handbook, 2000), and a compound forms from its elements in rev-vdW-DF2. It has no spin–orbit coupling, whose lowering of a heavy atom would put deposition further downhill. No rate or simulation uses it. Against the tabulated enthalpies of 12 reductions of gaseous halides and oxides by H₂, the mean absolute error was 0.46 eV (20% of the mean size) in ωB97M-V, 0.55 (23%) in ωB97M(2) and 0.35 (15%) in CCSD(T). So ωB97M-V missed our pass mark (0.5 eV and 15%). On the 26 reactions by which the slabs' methods were checked, the mean absolute error was 0.72 eV (21% of the mean size) in ωB97M-V, 0.85 (25%) in ωB97M(2) and 0.32 (9.4%) in CCSD(T). On the 3 that burn ligands, the mean absolute error was 1.68 eV (2.7% of the mean size) in ωB97M-V, 1.68 (2.7%) in ωB97M(2) and 0.32 (2.1%) in CCSD(T) (on the 1 that gave a value). No scored case had Rh or Ir.", "enthalpy_at_25_°C_eV": {"CCSD(T)": -8.72, "ωB97M-V": -7.83, "ωB97M(2)": -7.73}}}, "doses": [{"dose": "MoO2(acac)2", "sum": "MoO2(acac)2(g) + 2 CC(C)O* → Mo(s) + 2 CHC(C)O* + 6 CO(g) + 2 C2* + 12 H*", "steps": [{"step": "MoO2(acac)2(g) → MoO2(acac)2*", "rev-vdW-DF2": [-6.98, 0.0, 3.7, 3.6, 3.6], "r²SCAN+rVV10": [-7.83, 0.0, 3.7, 3.6, 3.6], "optB88-vdW": [-6.87, 0.0, 3.7, 3.6, 3.6], "RPBE": [-3.45, 0.0, 3.7, 3.6, 3.6]}, {"step": "MoO2(acac)2* → MoO2(acac)* + acac*", "note": "Its lowest proposed path had no saddle. Any further barrier is the height of a pose on that path over the lowest one.", "rev-vdW-DF2": [-1.28, 0.2, 10.1, 10.6, 11.0], "r²SCAN+rVV10": [-1.36, 0.17, 10.3, 10.8, 11.1], "optB88-vdW": [-1.16, 0.17, 10.4, 10.9, 11.2], "RPBE": [-0.98, 0.15, 10.6, 11.0, 11.3], "log10_prefactor": 12.3}, {"step": "MoO2(acac)* → MoO2* + acac*", "note": "Its lowest proposed path only rose, with no saddle, so the barrier is a lower bound for that path.", "rev-vdW-DF2": [-0.58, 0.55, 7.5, 8.5, 9.2], "r²SCAN+rVV10": [-0.59, 0.65, 6.5, 7.6, 8.5], "optB88-vdW": [-0.58, 0.5, 8.1, 9.0, 9.6], "RPBE": [-0.68, 0.45, 8.6, 9.4, 10.0], "log10_prefactor": 13.4}, {"step": "acac* → CH3C(O)CHC(CH2)O* + H*", "times": "2", "rev-vdW-DF2": [-0.37, 0.37, 10.1, 10.5, 10.8], "r²SCAN+rVV10": [-0.5, 0.35, 10.2, 10.6, 10.9], "optB88-vdW": [-0.38, 0.43, 9.4, 10.0, 10.3], "RPBE": [-0.26, 0.55, 8.1, 8.9, 9.4], "bonds_at_the_saddle": "C–H 1.55 Å", "log10_prefactor": 13.7}, {"step": "CH3C(O)CHC(CH2)O* → CH2C(O)CHC(CH2)O* + H*", "times": "2", "rev-vdW-DF2": [-0.37, 0.24, 11.1, 11.3, 11.5], "r²SCAN+rVV10": [-0.45, 0.22, 11.2, 11.4, 11.6], "optB88-vdW": [-0.3, 0.31, 10.3, 10.7, 10.9], "RPBE": [-0.35, 0.35, 9.9, 10.4, 10.7], "bonds_at_the_saddle": "C–H 1.51 Å", "log10_prefactor": 13.4}, {"step": "CH2C(O)CHC(CH2)O* → CH2C(O)CHC(CH)O* + H*", "times": "2", "rev-vdW-DF2": [0.02, 0.93, 4.6, 6.1, 7.1], "r²SCAN+rVV10": [0.0, 1.04, 3.5, 5.1, 6.3], "optB88-vdW": [0.04, 1.01, 3.8, 5.4, 6.5], "RPBE": [0.04, 0.99, 3.9, 5.5, 6.7], "bonds_at_the_saddle": "C–H 1.63 Å", "log10_prefactor": 14.3}, {"step": "CH2C(O)CHC(CH)O* → CH2C(O)CHC(C)O* + H*", "times": "2", "rev-vdW-DF2": [-0.79, 0.28, 11.2, 11.5, 11.7], "r²SCAN+rVV10": [-0.91, 0.26, 11.4, 11.6, 11.8], "optB88-vdW": [-0.64, 0.46, 9.3, 9.9, 10.3], "RPBE": [-0.56, 0.54, 8.3, 9.1, 9.7], "bonds_at_the_saddle": "C–H 1.49 Å", "log10_prefactor": 13.9}, {"step": "CH2C(O)CHC(C)O* → CHC(O)CHC(C)O* + H*", "times": "2", "rev-vdW-DF2": [0.12, 1.17, 2.6, 4.5, 5.9], "r²SCAN+rVV10": [0.09, 1.28, 1.4, 3.5, 5.0], "optB88-vdW": [0.12, 1.17, 2.6, 4.5, 5.9], "RPBE": [0.16, 1.23, 2.0, 4.0, 5.4], "bonds_at_the_saddle": "C–H 1.85 Å", "log10_prefactor": 14.8}, {"step": "CHC(O)CHC(C)O* → CC(O)CHC(C)O* + H*", "times": "2", "rev-vdW-DF2": [0.1, 0.91, 5.3, 6.7, 7.7], "r²SCAN+rVV10": [0.07, 0.96, 4.8, 6.3, 7.4], "optB88-vdW": [0.19, 1.04, 3.9, 5.6, 6.8], "RPBE": [0.29, 1.05, 3.7, 5.4, 6.6], "bonds_at_the_saddle": "C–H 1.41 Å", "log10_prefactor": 14.7}, {"step": "CC(O)CHC(C)O* → CC(O)CHCO* + C*", "times": "2", "rev-vdW-DF2": [-0.14, 0.93, 4.2, 5.8, 7.0], "r²SCAN+rVV10": [-0.16, 0.97, 3.8, 5.5, 6.7], "optB88-vdW": [-0.19, 1.03, 3.1, 5.0, 6.3], "RPBE": [-0.33, 0.82, 5.4, 6.8, 7.8], "bonds_at_the_saddle": "C–C 2.05 Å", "log10_prefactor": 14.0}, {"step": "CC(O)CHCO* → CHC(C)O* + CO*", "times": "2", "rev-vdW-DF2": [-0.12, 0.75, 5.5, 6.8, 7.8], "r²SCAN+rVV10": [-0.16, 0.75, 5.5, 6.8, 7.8], "optB88-vdW": [-0.04, 0.83, 4.7, 6.2, 7.2], "RPBE": [-0.1, 0.8, 5.0, 6.4, 7.4], "bonds_at_the_saddle": "C–C 1.81 Å", "log10_prefactor": 13.5}, {"step": "MoO2* → MoO* + O*", "rev-vdW-DF2": [0.47, 1.13, 1.3, 3.4, 4.8], "r²SCAN+rVV10": [0.54, 1.25, 0.0, 2.3, 3.9], "optB88-vdW": [0.49, 1.12, 1.4, 3.5, 4.9], "RPBE": [0.42, 0.93, 3.4, 5.1, 6.3], "bonds_at_the_saddle": "Mo–O 2.90 Å", "log10_prefactor": 13.3}, {"step": "MoO* → Mo(s) + O*, as at a kink, with no saddle by assumption", "reaction_energy_eV": {"rev-vdW-DF2": -0.01, "r²SCAN+rVV10": -0.02, "optB88-vdW": 0.01, "RPBE": 0.3}}, {"step": "CC(C)O* + O* → CC(O)CO*", "times": "2", "rev-vdW-DF2": [0.86, 1.67, -5.0, -1.9, 0.3], "r²SCAN+rVV10": [0.88, 1.79, -6.3, -2.9, -0.6], "optB88-vdW": [0.85, 1.66, -4.8, -1.8, 0.4], "RPBE": [0.7, 1.54, -3.6, -0.8, 1.3], "bonds_at_the_saddle": "C–O 1.91 Å", "log10_prefactor": 12.8}, {"step": "CC(O)CO* → CCO* + CO*", "times": "2", "rev-vdW-DF2": [-0.69, 0.6, 7.4, 8.5, 9.3], "r²SCAN+rVV10": [-0.59, 0.63, 7.2, 8.3, 9.1], "optB88-vdW": [-0.62, 0.63, 7.1, 8.2, 9.0], "RPBE": [-0.91, 0.51, 8.4, 9.3, 9.9], "bonds_at_the_saddle": "C–C 1.88 Å", "log10_prefactor": 13.8}, {"step": "CCO* → C2* + O*", "times": "2", "rev-vdW-DF2": [-1.1, 0.66, 6.5, 7.6, 8.5], "r²SCAN+rVV10": [-1.18, 0.64, 6.6, 7.8, 8.6], "optB88-vdW": [-1.12, 0.63, 6.7, 7.9, 8.7], "RPBE": [-0.87, 0.75, 5.5, 6.8, 7.8], "bonds_at_the_saddle": "C–O 1.70 Å", "log10_prefactor": 13.4}, {"step": "C* + O* → CO*", "times": "2", "rev-vdW-DF2": [0.9, 1.55, -2.9, -0.1, 1.9], "r²SCAN+rVV10": [0.99, 1.65, -4.0, -1.0, 1.2], "optB88-vdW": [0.9, 1.55, -3.0, -0.1, 1.9], "RPBE": [0.62, 1.44, -1.8, 0.8, 2.7], "bonds_at_the_saddle": "C–O 1.76 Å", "log10_prefactor": 13.5}, {"step": "CO* → CO(g)", "times": "6", "rev-vdW-DF2": [2.03, 2.03, -5.0, -1.3, 1.3], "r²SCAN+rVV10": [2.18, 2.18, -6.6, -2.6, 0.1], "optB88-vdW": [1.92, 1.92, -3.8, -0.3, 2.1], "RPBE": [1.42, 1.42, 1.5, 4.0, 5.8], "log10_prefactor": 16.6}]}, {"dose": "N2H4", "sum": "2 CHC(C)O* + 11 N2H4(g) + 2 C2* + 12 H* → 2 CC(C)O* + 4 HCN(g) + 18 NH3(g)", "steps": [{"step": "CHC(C)O* → CC(C)O* + H*", "times": "2", "rev-vdW-DF2": [0.38, 1.23, 1.1, 3.2, 4.6], "r²SCAN+rVV10": [0.3, 1.25, 0.8, 3.0, 4.5], "optB88-vdW": [0.39, 1.27, 0.6, 2.8, 4.3], "RPBE": [0.46, 1.36, -0.3, 2.0, 3.7], "bonds_at_the_saddle": "C–H 1.60 Å", "log10_prefactor": 13.9}, {"step": "N2H4(g) → N2H4*", "times": "11", "rev-vdW-DF2": [-1.47, 0.0, 5.2, 5.1, 5.1], "r²SCAN+rVV10": [-1.61, 0.0, 5.2, 5.1, 5.1], "optB88-vdW": [-1.46, 0.0, 5.2, 5.1, 5.1], "RPBE": [-0.7, 0.0, 5.2, 5.1, 5.1]}, {"step": "N2H4* → 2 NH2*", "times": "11", "rev-vdW-DF2": [-2.86, 0.26, 11.2, 11.6, 11.9], "r²SCAN+rVV10": [-3.1, 0.33, 10.4, 11.0, 11.3], "optB88-vdW": [-2.92, 0.22, 11.6, 11.9, 12.2], "RPBE": [-2.84, 0.28, 11.0, 11.5, 11.8], "bonds_at_the_saddle": "N–N 1.74 Å", "log10_prefactor": 13.9}, {"step": "C2* → 2 C*", "times": "2", "rev-vdW-DF2": [0.78, 2.05, -8.8, -5.0, -2.3], "r²SCAN+rVV10": [0.82, 2.1, -9.3, -5.4, -2.7], "optB88-vdW": [0.76, 1.94, -7.6, -4.0, -1.5], "RPBE": [0.76, 1.92, -7.4, -3.8, -1.3], "bonds_at_the_saddle": "C–C 3.21 Å", "log10_prefactor": 13.1}, {"step": "HCN* → HCN(g)", "times": "4", "rev-vdW-DF2": [2.85, 2.85, -13.3, -8.0, -4.4], "r²SCAN+rVV10": [3.1, 3.1, -16.0, -10.2, -6.2], "optB88-vdW": [2.64, 2.64, -11.1, -6.2, -2.8], "RPBE": [1.91, 1.91, -3.3, 0.2, 2.7], "log10_prefactor": 17.0}, {"step": "CN* + H* → HCN*", "times": "4", "rev-vdW-DF2": [0.33, 0.73, 5.0, 6.4, 7.4], "r²SCAN+rVV10": [0.4, 0.79, 4.4, 5.9, 7.0], "optB88-vdW": [0.34, 0.79, 4.5, 6.0, 7.0], "RPBE": [0.37, 0.77, 4.6, 6.1, 7.1], "bonds_at_the_saddle": "C–H 1.48 Å", "log10_prefactor": 12.9}, {"step": "NH2* + N* → 2 NH*", "times": "4", "rev-vdW-DF2": [0.09, 0.67, 6.9, 7.9, 8.6], "r²SCAN+rVV10": [0.13, 0.69, 6.7, 7.7, 8.4], "optB88-vdW": [0.15, 0.73, 6.3, 7.4, 8.2], "RPBE": [0.37, 0.81, 5.5, 6.7, 7.6], "bonds_at_the_saddle": "N–H 1.21 Å, H–N 1.44 Å", "log10_prefactor": 13.8}, {"step": "NH2* + NH* → NH3* + N*", "times": "18", "rev-vdW-DF2": [0.32, 0.81, 5.5, 6.8, 7.7], "r²SCAN+rVV10": [0.39, 0.92, 4.4, 5.9, 6.9], "optB88-vdW": [0.33, 0.83, 5.3, 6.6, 7.6], "RPBE": [0.14, 0.78, 5.8, 7.0, 7.9], "bonds_at_the_saddle": "N–H 1.21 Å, N–H 1.47 Å", "log10_prefactor": 13.9}, {"step": "NH3* → NH3(g)", "times": "18", "rev-vdW-DF2": [1.09, 1.09, 4.3, 6.1, 7.3], "r²SCAN+rVV10": [1.2, 1.2, 3.1, 5.1, 6.5], "optB88-vdW": [1.09, 1.09, 4.3, 6.1, 7.3], "RPBE": [0.68, 0.68, 8.6, 9.7, 10.4], "log10_prefactor": 15.7}, {"step": "C* + N* → CN*", "times": "4", "rev-vdW-DF2": [0.18, 0.96, 3.0, 4.8, 6.1], "r²SCAN+rVV10": [0.16, 1.02, 2.4, 4.3, 5.6], "optB88-vdW": [0.2, 0.99, 2.7, 4.5, 5.8], "RPBE": [0.17, 0.96, 3.0, 4.8, 6.0], "bonds_at_the_saddle": "C–N 1.98 Å", "log10_prefactor": 13.2}, {"step": "H* + N* → NH*", "times": "10", "rev-vdW-DF2": [0.36, 1.14, 1.4, 3.5, 4.9], "r²SCAN+rVV10": [0.41, 1.21, 0.6, 2.8, 4.4], "optB88-vdW": [0.37, 1.21, 0.7, 2.8, 4.4], "RPBE": [0.4, 1.16, 1.2, 3.3, 4.8], "bonds_at_the_saddle": "N–H 1.36 Å", "log10_prefactor": 13.5}]}]}, "competing_reactions": {"fastest_steps_of_each_reactant_and_ligand": {"MoO2(acac)2*": [{"step": "MoO2(acac)2* → MoO2(CH3C(O)CHC(CH2)O)(acac)* + H*", "rev-vdW-DF2": [-1.27, 0.3, 10.7, 11.1, 11.4], "r²SCAN+rVV10": [-1.42, 0.31, 10.6, 11.0, 11.3], "optB88-vdW": [-1.08, 0.34, 10.3, 10.8, 11.1], "RPBE": [-0.53, 0.34, 10.4, 10.8, 11.1], "bonds_at_the_saddle": "C–H 1.55 Å", "log10_prefactor": 13.8}, {"step": "MoO2(acac)2* → MoO2(acac)* + acac*", "values": "as above"}, {"step": "MoO2(acac)2* → MoO(acac)2* + O*", "note": "Its top isn't a converged saddle, but is held where a learned potential's was.", "rev-vdW-DF2": [-0.91, 0.5, 7.4, 8.4, 9.2], "r²SCAN+rVV10": [-0.94, 0.49, 7.4, 8.4, 9.2], "optB88-vdW": [-0.79, 0.5, 7.4, 8.4, 9.1], "RPBE": [-0.48, 0.51, 7.2, 8.3, 9.0], "log10_prefactor": 12.8}, {"step": "MoO2(acac)2* → MoO2(acac)2(g)", "rev-vdW-DF2": [6.98, 6.98, -52.7, -39.5, -30.3], "r²SCAN+rVV10": [7.83, 7.83, -61.8, -47.0, -36.7], "optB88-vdW": [6.87, 6.87, -51.6, -38.6, -29.5], "RPBE": [3.45, 3.45, -15.1, -8.5, -3.9], "log10_prefactor": 21.8}], "N2H4*": [{"step": "N2H4* + O* → NH2NH* + OH*", "rev-vdW-DF2": [-0.53, 0.1, 12.8, 12.8, 12.8], "r²SCAN+rVV10": [-0.64, 0.08, 13.0, 13.0, 12.9], "optB88-vdW": [-0.56, 0.07, 13.0, 13.1, 13.0], "RPBE": [-0.66, 0.0, 13.0, 13.1, 13.1], "bonds_at_the_saddle": "N–H 1.32 Å, H–O 1.20 Å", "log10_prefactor": 13.7}, {"step": "N2H4* → 2 NH2*", "values": "as above"}, {"step": "N2H4* → NH2NH* + H*", "rev-vdW-DF2": [-1.15, 0.46, 9.6, 10.2, 10.6], "r²SCAN+rVV10": [-1.28, 0.47, 9.5, 10.1, 10.5], "optB88-vdW": [-1.17, 0.5, 9.2, 9.9, 10.3], "RPBE": [-1.06, 0.57, 8.4, 9.2, 9.7], "bonds_at_the_saddle": "N–H 1.32 Å", "log10_prefactor": 14.2}, {"step": "N2H4* → N2H4(g)", "rev-vdW-DF2": [1.47, 1.47, 1.8, 4.4, 6.2], "r²SCAN+rVV10": [1.61, 1.61, 0.4, 3.3, 5.2], "optB88-vdW": [1.46, 1.46, 2.0, 4.6, 6.3], "RPBE": [0.7, 0.7, 10.1, 11.2, 12.0], "log10_prefactor": 17.4}], "acac*": [{"step": "acac* → CH3C(O)CHC(CH2)O* + H*", "values": "as above"}, {"step": "acac* + N2H4* → Hacac* + NH2NH*", "rev-vdW-DF2": [-0.06, 0.62, 7.1, 8.1, 8.7], "r²SCAN+rVV10": [-0.11, 0.55, 7.9, 8.7, 9.3], "optB88-vdW": [-0.07, 0.59, 7.4, 8.3, 9.0], "RPBE": [0.01, 0.71, 6.2, 7.3, 8.1], "bonds_at_the_saddle": "N–H 1.48 Å, O–H 1.11 Å", "log10_prefactor": 13.5}, {"step": "acac* + O* → CH3C(O)CHC(CH2)O* + OH*", "rev-vdW-DF2": [0.25, 0.78, 5.5, 6.7, 7.5], "r²SCAN+rVV10": [0.14, 0.81, 5.3, 6.5, 7.4], "optB88-vdW": [0.22, 0.84, 4.9, 6.2, 7.1], "RPBE": [0.14, 0.84, 4.9, 6.2, 7.1], "bonds_at_the_saddle": "C–H 1.47 Å, H–O 1.31 Å", "log10_prefactor": 13.6}]}, "the_precursor_alone": {"about": "One dose and purge of the precursor on the clean face at 400 °C, in rev-vdW-DF2's simulation.", "gases_given_off_less_taken_up_per_nm2": {"H2(g)": 18, "CO(g)": 15, "MoO2(acac)2(g)": -2.6}, "left_on_each_nm2": {"C2*": 5.2, "Mo*": 0.97, "O*": 0.32, "CC(C)O*": 0.28, "MoO2*": 0.051}, "one_of_its_routes": "MoO2(acac)2(g) → Mo(s) + 6 CO(g) + 7 H2(g) + 2 C2*", "steps": [{"step": "MoO2(acac)2(g) → MoO2(acac)2*", "values": "as above"}, {"step": "MoO2(acac)2* → MoO2(acac)* + acac*", "values": "as above"}, {"step": "MoO2(acac)* → MoO2* + acac*", "values": "as above"}, {"step": "acac* → CH3C(O)CHC(CH2)O* + H*", "times": "2", "values": "as above"}, {"step": "CH3C(O)CHC(CH2)O* → CH2C(O)CHC(CH2)O* + H*", "times": "2", "values": "as above"}, {"step": "CH2C(O)CHC(CH2)O* → CH2C(O)CHC(CH)O* + H*", "times": "2", "values": "as above"}, {"step": "CH2C(O)CHC(CH)O* → CH2C(O)CHC(C)O* + H*", "times": "2", "values": "as above"}, {"step": "CH2C(O)CHC(C)O* → CHC(O)CHC(C)O* + H*", "times": "2", "values": "as above"}, {"step": "CHC(O)CHC(C)O* → CC(O)CHC(C)O* + H*", "times": "2", "values": "as above"}, {"step": "CC(O)CHC(C)O* → CC(O)CHCO* + C*", "times": "2", "values": "as above"}, {"step": "CC(O)CHCO* → CHC(C)O* + CO*", "times": "2", "values": "as above"}, {"step": "CHC(C)O* → CC(C)O* + H*", "times": "2", "values": "as above"}, {"step": "MoO2* → MoO* + O*", "values": "as above"}, {"step": "MoO* → Mo(s) + O*, as at a kink, with no saddle by assumption", "values": "as above"}, {"step": "2 H* → H2*", "times": "7", "rev-vdW-DF2": [0.9, 1.0, 2.9, 4.7, 6.0], "r²SCAN+rVV10": [1.05, 1.12, 1.6, 3.7, 5.1], "optB88-vdW": [0.91, 1.03, 2.6, 4.5, 5.8], "RPBE": [0.9, 1.0, 2.9, 4.7, 6.0], "bonds_at_the_saddle": "H–H 1.21 Å", "log10_prefactor": 13.5}, {"step": "H2* → H2(g)", "times": "7", "rev-vdW-DF2": [0.22, 0.22, 12.4, 12.7, 12.9], "r²SCAN+rVV10": [0.3, 0.3, 11.6, 12.0, 12.3], "optB88-vdW": [0.19, 0.19, 12.8, 13.0, 13.1], "RPBE": [0.03, 0.03, 13.0, 13.1, 13.1], "log10_prefactor": 14.7}, {"step": "CC(C)O* + O* → CC(O)CO*", "times": "2", "values": "as above"}, {"step": "CC(O)CO* → CCO* + CO*", "times": "2", "values": "as above"}, {"step": "CCO* → C2* + O*", "times": "2", "values": "as above"}, {"step": "C* + O* → CO*", "times": "2", "values": "as above"}, {"step": "CO* → CO(g)", "times": "6", "values": "as above"}]}, "by_thermodynamics": {"about": "Each reactant's most favourable overall reaction by itself or with the film, whatever its rate, among the calculated solids and this network's gases, by rev-vdW-DF2's free energy at 300 °C.", "MoO2(acac)2": {"reaction": "22 Mo(s) + MoO2(acac)2(g) → 10 Mo2C(s) + 3 MoO2(s) + 7 H2(g)", "electronic energy, and free energy at 200, 300 and 400 °C with each gas at 1 bar, in eV": {"rev-vdW-DF2": [-9.83, -14.19, -14.71, -15.26], "r²SCAN+rVV10": [-9.15, -13.51, -14.02, -14.58], "optB88-vdW": [-9.86, -14.22, -14.74, -15.29], "RPBE": [-4.79, -9.15, -9.66, -10.22]}, "agreement": "The functionals agree on the sign at 300 °C, where they differ by up to 5.08 eV, or 38% of its mean size."}, "N2H4": {"reaction": "4 Mo(s) + N2H4(g) → 2 Mo2N(s) + 2 H2(g)", "electronic energy, and free energy at 200, 300 and 400 °C with each gas at 1 bar, in eV": {"rev-vdW-DF2": [-2.49, -3.43, -3.52, -3.62], "r²SCAN+rVV10": [-2.29, -3.23, -3.32, -3.42], "optB88-vdW": [-2.59, -3.53, -3.63, -3.73], "RPBE": [-1.28, -2.22, -2.32, -2.42]}, "agreement": "The functionals agree on the sign at 300 °C, where they differ by up to 1.31 eV, or 41% of its mean size."}}, "decomposition_in_the_gas": {"method": "Single points in Gaussian bases in our DFT code, on PBE0-D3(BJ) structures, for the single steps that a search with the learned potential OrbMol-v2 found likeliest. Saddles have transition-state theory's rates, and bonds that break without one a ceiling, from rejoining at every collision. The rates are for 10 Pa of the vapour in 100 Pa of N2, and are forward ones alone, so less is lost where the products rejoin. Surfaces, chains and routes of several steps aren't counted, and can be far faster. Against 5 measured rates of silanes' and aluminium alkyls' eliminations at high pressure, the rates were off by a mean factor of 18.1 in ωB97M-V, 19.8 in PBE0-D3(BJ) and 86.0 in r²SCAN-D4. As free-energy barriers, in ωB97M-V, 8 differences between them of over 0.2 eV (0.68 on average) were 29% off, and 100% had the right sign. So ωB97M-V missed our pass mark (tenfold, with differences under 50% off and 85% right in sign). No transition metal's rate was checked, nor the slowing at low pressure. These rates aren't in the simulation.", "MoO2(acac)2": {"fastest_at_400_°C": "MoO2(acac)2 → MoO2(CH3C(O)CHC(CH2)O) + Hacac", "log10 of the calculated channels' forward rate per second at 200, 300 and 400 °C": {"ωB97M-V": [-7.6, -4.1, -1.4], "PBE0-D3(BJ)": [-6.2, -2.9, -0.6], "r²SCAN-D4": [-5.9, -2.7, -0.4], "ωB97M(2)": [-8.1, -4.5, -2.0], "CCSD(T)": [-8.0, -4.4, -1.9]}}, "N2H4": {"fastest_at_400_°C": "N2H4 → 2 NH2", "doubts": ["The total lacks N2H4 → NHNH + H2, which has no rate but may be faster."], "log10 of a ceiling on the calculated channels' forward rate per second at 200, 300 and 400 °C": {"ωB97M-V": [-16.7, -11.6, -8.0], "PBE0-D3(BJ)": [-16.1, -11.1, -7.6], "r²SCAN-D4": [-13.5, -9.0, -5.9], "ωB97M(2)": [-16.8, -11.7, -8.1], "CCSD(T)": [-15.6, -10.7, -7.3]}}}}, "simulated_growth": {"about": "Simulated every 25 °C. Growth is the metal's atoms a nm² in the last cycle, and counts from 0.15. It's unlimited, as in chemical vapour deposition, if it's over 30 or if a dose of the precursor by itself still deposits over a quarter as much after 200 to 1,900 s of it, on the shared steps, which lack any traps or routes that this cycle's add. That deposit may then still be changing, by tenfold or more. What one reactant deposits otherwise is named at about that share, and etching is a net loss of the metal. Such rates assume an endless supply of gas. Self-limited growth needn't be saturated, since the cycle may clear the residues that stop a reactant by itself. A window is where growth is self-limited, the metal's share of the deposit is within 9 at.% of the film's, the precursor doesn't go on depositing with its residues, and no foreign solid is named. One is named only if it's favoured at the end of every dose (in unlimited growth, of the precursor's), among the elements and the incomplete set of compounds, nearly all binary, that were calculated. The face also has to hold over one atom a nm² of each of its foreign elements, even if only in whole ligands, so a solid may be favoured within a window too. Of several, the one that gains most for each of its atoms is named, though another may be more stable. Where the cycles swing, and no solid passes that test in all of them, one that passes it in over half of them is named. All four functionals put every checked deposition from a halide, a carbonyl or RuO4 too far uphill, by about half of its enthalpy's mean size, so a lack of growth, or etching, may be false even where they agree.", "doubt": "As the precursor lands, a ligand already lets go of much of its hold on the metal, so its binding includes that, and its first barriers aren't those of the whole molecule. Whether a search finds such a form is partly chance, and can make similar precursors' binding differ by over 2 eV. The precursor's carbon has no sink in the model's main runs, so any that stays shuts the face, and limits the growth by assumption. A lack of deposition by the precursor alone, or a window's upper end, is therefore no sign that it's stable. In the other limit, if its carbon can also become graphite with no barrier, which may be too easy, the precursor alone first goes on depositing at 475 °C in rev-vdW-DF2. Only bare C atoms and chains become graphite, so any other fragments can jam the face, and delay that by over 100 K. Near or below the simulated amounts of N*, DFT's layers rebuild the face or react, so their saturation is unsure, and a real face may go on reacting.", "rev-vdW-DF2": {"outcomes": {"50 to 225 °C": "no growth of Mo, with solid C favoured", "250 to 300 °C": "no growth of Mo, with solid MoC favoured", "325 to 350 °C": "no growth of Mo, with solid Mo2C favoured", "375 to 475 °C": "no growth of Mo, with solid MoC favoured", "500 to 650 °C": "no growth of Mo, with solid Mo2C favoured"}, "°C": [100, 150, 200, 250, 300, 350, 400], "Mo in a cycle": [0, 0, 0, 0.012, 0, 0, 0], "Mo from the precursor alone, with no sink for its carbon": [0, 0, 0, 0, 0.014, 0, 0], "Mo from the precursor alone, if its residues can form solids, and its carbon graphite, with no barrier": [0.02, 0, 0, 0.011, 0, 0, 0], "still_changing_in_the_last_cycle": "275 to 300 °C", "C left in broken ligands by its first dose": [14, 12, 11, 8.5, 7.8, 8.1, 11], "at_400_°C_where_the_cycles_give_no_growth": {"left_on_each_nm2": {"N*": 6.9, "C2*": 5.2, "Mo*": 0.97, "CC(C)O*": 0.47}, "most_limiting_step": "CHC* → CH* + C*, in the dose and purge of N2H4. Its barrier on the bare face is 1.37 eV. Made ten times faster both ways, it raises the growth a few cycles later from 0.00044 to 0.0021, the most of 44 tried that pile up no residue. Over the last 20 of 200 more cycles the mean growth is 0.0015 with that haste, and 0.00041 without."}}, "r²SCAN+rVV10": {"outcomes": {"50 to 250 °C": "no growth of Mo, with solid C favoured", "275 to 525 °C": "no growth of Mo, with solid MoC favoured", "550 to 650 °C": "no growth of Mo, with solid Mo2C favoured"}, "°C": [100, 150, 200, 250, 300, 350, 400], "Mo in a cycle": [0, 0, 0, 0, 0.013, 0, 0], "Mo from the precursor alone, with no sink for its carbon": [0, 0, 0, -0.0057, 0.011, 0, 0], "Mo from the precursor alone, if its residues can form solids, and its carbon graphite, with no barrier": [0, 0.017, 0, 0, 0.025, 0, 0], "still_changing_in_the_last_cycle": "325 °C", "C left in broken ligands by its first dose": [9.1, 14, 13, 11, 8.8, 8.2, 8.8], "at_400_°C_where_the_cycles_give_no_growth": {"left_on_each_nm2": {"N*": 8.2, "C2*": 5.1, "CC(C)O*": 0.58, "Mo*": 0.56}, "most_limiting_step": "None was found within a few cycles, but making CC(C)O* + O* → CC(O)CO* ten times faster both ways helps later. Over the last 20 of 200 more cycles the mean growth is 0.00019 with that haste, and 0.00012 without. No other step was followed so long."}}, "optB88-vdW": {"outcomes": {"50 °C": "no growth of Mo, with solid MoN favoured", "75 to 250 °C": "no growth of Mo, with solid C favoured", "275 °C": "no growth of Mo, with solid MoC favoured", "300 to 400 °C": "no growth of Mo, with solid Mo2C favoured", "425 to 450 °C": "no growth of Mo, with solid MoC favoured", "475 to 625 °C": "no growth of Mo, with solid Mo2C favoured", "650 °C": "self-limited growth, with solid Mo2C favoured"}, "°C": [100, 150, 200, 250, 300, 350, 400], "Mo in a cycle": [0, 0, 0, 0.016, 0, 0, 0], "Mo from the precursor alone, with no sink for its carbon": [0.011, 0, 0, 0.012, 0, 0, 0], "Mo from the precursor alone, if its residues can form solids, and its carbon graphite, with no barrier": [0.022, 0.015, 0, 0.081, 0.63, 2.9, 1.7], "still_changing_in_the_last_cycle": "275 °C", "C left in broken ligands by its first dose": [14, 13, 11, 8.2, 7.8, 9.1, 12], "at_400_°C_where_the_cycles_give_no_growth": {"left_on_each_nm2": {"N*": 7.5, "C2*": 3.6, "CC(C)O*": 1.7, "Mo*": 1.2}, "most_limiting_step": "None was found within a few cycles, but making CC(C)O* + O* → CC(O)CO* ten times faster both ways helps later. Over the last 20 of 200 more cycles the mean growth is 0.0015 with that haste, and 0.00098 without. No other step was followed so long."}}, "RPBE": {"outcomes": {"50 to 150 °C": "no growth of Mo, with solid C favoured", "175 to 550 °C": "no growth of Mo, with solid Mo2C favoured", "575 to 650 °C": "self-limited growth, with solid Mo2C favoured"}, "°C": [100, 150, 200, 250, 300, 350, 400], "Mo in a cycle": [0, 0, 0, 0, 0.012, 0, 0.0061], "Mo from the precursor alone, with no sink for its carbon": [0, 0, 0, 0, 0.023, 0, 0], "Mo from the precursor alone, if its residues can form solids, and its carbon graphite, with no barrier": [0, 0, 0, 0, 0.021, 0.55, 1.6], "still_changing_in_the_last_cycle": "300 to 325 °C", "C left in broken ligands by its first dose": [7.0, 6.8, 7.6, 6.9, 6.7, 6.5, 7.3], "at_400_°C_where_the_cycles_give_no_growth": {"left_on_each_nm2": {"C2*": 5.7, "N*": 4.0, "Mo*": 1.9, "CC(C)O*": 0.074}, "most_limiting_step": "HCN* → HCN(g), in the dose and purge of N2H4. Its barrier on the bare face is 1.91 eV. Made ten times faster both ways, it raises the growth a few cycles later from 0.0061 to 0.016, the most of 49 tried that pile up no residue. Over the last 20 of 200 more cycles the mean growth is 0.016 with that haste, and 0.0061 without."}}, "rev-vdW-DF2, if every adsorbate crowds every other": {"50 to 75 °C": "no growth of Mo, with solid MoN favoured", "100 °C": "no growth of Mo, with solid MoC favoured", "125 °C": "no growth of Mo, with solid C favoured", "150 to 500 °C": "no growth of Mo, with solid MoC favoured", "525 to 550 °C": "self-limited growth, with solid MoC favoured", "575 to 650 °C": "self-limited growth, with solid Mo2C favoured"}}, "one_simulated_cycle": {"about": "Cycle 100 of rev-vdW-DF2's simulation at 400 °C, on each nm². Only the largest amounts are given.", "doses": [{"dose": "MoO2(acac)2", "gases_given_off_less_taken_up": {"N2(g)": 0.13}, "left_after_its_purge": {"N*": 6.7, "C2*": 5.2, "Mo*": 0.97, "CC(C)O*": 0.47}}, {"dose": "N2H4", "gases_given_off_less_taken_up": {"H2(g)": 19000, "N2H4(g)": -9500, "N2(g)": 9500}, "left_after_its_purge": {"N*": 6.9, "C2*": 5.2, "Mo*": 0.97, "CC(C)O*": 0.47}}]}, "simulated_window_up_to_400_°C": {"rev-vdW-DF2": "none", "r²SCAN+rVV10": "none", "optB88-vdW": "none", "RPBE": "none", "agreement": "No functional has one.", "rev-vdW-DF2, if every adsorbate crowds every other": "none", "rev-vdW-DF2, if the steps whose tops weren't found have no barrier": "none"}}